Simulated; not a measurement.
{"formula": "Hf10RuSb5", "space_group": "I422", "property": "Bader charges", "method": {"name": "r²SCAN, with Bader's analysis of the density", "program": "our DFT code", "known_error": "In our tests on over 100 crystals, our DFT code's and VASP's mean charges of an element differed by 0.01 e in the median, and by about 0.3 e at most, in perchlorates, where our DFT code's match a calculation with all the electrons."}, "notes": ["Sites are numbered by element in the order of the structure's list, and are given only where an element's atoms differ by 0.05 e or more.", "A Bader charge is not an oxidation state: in a salt it's usually smaller, and in an alloy it also counts how the atoms share the space.", "Our own script averages the atoms' charges, and gives any maximum of the density on a bond between two like atoms of a non-metal or metalloid to those atoms.", "Electrons between the atoms, as in an electride, count as an atom's unless the density has a maximum there.", "The values leave out spin–orbit coupling."], "structure": {"cell": {"a": 10.97, "c": 5.589}, "sites": [["Hf", "4c", 0, 0.5, 0], ["Hf", "16k", 0.075, 0.2166, 0.2438], ["Ru", "2a", 0, 0, 0], ["Sb", "2b", 0, 0, 0.5], ["Sb", "8j", 0.1641, 0.6641, 0.25]], "relaxed_in": "r²SCAN", "starting_structure": "a calculated one, made by putting other elements into a structure from the Materials Project or the Crystallography Open Database and relaxing it with the learned potential PET-OMat"}, "values": {"mean_charges_e": {"Hf": 1.04, "Ru": -2.09, "Sb": -1.65}, "charges_of_unlike_sites_e": {"Hf1": 0.78, "Hf2": 1.1, "Sb1": -1.52, "Sb2": -1.69}, "mean_basin_volumes_Å3": {"Hf": 17.1, "Ru": 24.1, "Sb": 28.3}}, "ground_state": {"method": "r²SCAN", "program": "our DFT code", "energy_above_hull_meV_per_atom": 23, "magnetic_order": "none"}, "run_times": {"this_property": ["Our DFT code, r²SCAN single point with Bader charges (16 atoms, 320 k-points): 79 s on 16 vCPUs (Intel Xeon)."]}}